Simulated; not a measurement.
{"material": "amorphous C₆₃Si₁₇H₁₃O₇ at 2.606 g/cm³", "family": "covalent amorphous films", "design": {"base": "C", "second": "Si", "second_percent": 17, "third": "O", "third_percent": 7, "fourth": "H", "fourth_percent": 13, "packing": 94}, "nominal_atomic_percent": {"C": 63.0, "H": 13.0, "O": 7.0, "Si": 17.0}, "method": "One cell of this glass, which learned potentials quenched from the melt and DFT then relaxed. One cell's values scatter about the glass's. Springs hindered gas molecules from forming while it was hot, and O from bonding to C or H. The density is an input. So fast a quench leaves far more dangling bonds than a real film has, and the composition may really crystallise or unmix. VASP then calculated the cells in r²SCAN+rVV10 at one k-point, without spin. A cell counts as relaxed if no force is over 0.15 eV/Å. A learned potential proposes how the ions follow a strain or a field, and directions in which it slides are pinned. That can leave one cell's modulus a fifth too high. The moduli are Voigt's averages, an upper bound. Neighbours are counted within 0.4 Å of the sum of their covalent radii but not across four-membered rings, and their means are over the atoms other than hydrogen. The mean bond length averages each kind of bond's median, and leaves out bonds to hydrogen. The formation energy is from the elements' crystals and molecules, whose runs had their own cutoff and k-meshes, with no correction. The electrons' responses are plain r²SCAN's. The spectrum is of independent electrons on a finer mesh, with the empty bands raised by HSE06's shift. The index is at 633 nm, from ε∞ in a finite field, with that spectrum's dispersion. A defect's absorption can pull a cell's index below √ε∞.", "check_against_measurements": {"summary": "Against measurements on deposited films, at their measured densities, this method's mean error, and its root-mean-square error in a change, were: Young's modulus 15% high and 31% (9 cases, and 4 with no value); index 31% high and 76% (10 cases, and 7 with no value); dielectric constant κ 4% low and 23% (13 cases, and 1 with no value). Over amorphous materials of all sorts, they were 1% high and 2% for 50 bond lengths, and 1% high and 13% for 53 coordination numbers. The index did no better than predicting no change. No formation energy or thermal conductivity was compared.", "properties": {"Young's modulus": {"bar": "missed, with an error in a change of 31%, against a bar of 22% and 143% for predicting no change", "least_change_taken_as_resolved": "37%"}, "dielectric constant κ": {"bar": "missed, with an error in a change of 23%, against a bar of 15% and 40% for predicting no change", "least_change_taken_as_resolved": "27%"}, "mean bond length": {"bar": "missed, with an error in a change of 2.7% among films, against a bar of 2% and 22% for predicting no change", "least_change_taken_as_resolved": "4%"}, "mean coordination number": {"bar": "missed, with an error in a change of 13% (15% among films), against a bar of 10% and 69% for predicting no change", "least_change_taken_as_resolved": "17%"}}, "failed": {"refractive index": "an error in a change of 76%, against a bar of 3.5% and 18% for predicting no change"}}, "atoms_in_the_cell": {"C": 67, "H": 14, "O": 7, "Si": 18}, "density_g_per_cm3": 2.606, "youngs_modulus_gpa": 230.623, "mean_coordination": 3.478, "mean_bond_length_angstrom": 1.65, "formation_energy_ev_per_atom": 0.164, "pressure_gpa": 7.483, "bulk_modulus_gpa": 161.618, "shear_modulus_gpa": 91.359, "failures": [], "structure_from_the_learned_potential": {"cubic_cell_side_angstrom": 9.709, "positions_angstrom": {"C": [[8.863, 2.314, 2.789], [2.384, 5.358, 8.887], [8.927, 8.559, 3.336], [1.807, 6.573, 2.198], [4.817, 5.42, 8.658], [7.876, 1.298, 2.16], [4.223, 7.891, 8.128], [9.295, 7.412, 2.223], [0.257, 5.335, 3.634], [0.192, 2.459, 8.769], [6.927, 5.56, 9.668], [9.38, 2.196, 0.524], [9.322, 8.69, 4.734], [1.779, 7.624, 1.337], [5.97, 9.508, 6.997], [6.5, 1.801, 5.307], [1.548, 4.572, 4.005], [9.398, 3.176, 1.624], [3.897, 8.329, 9.513], [3.666, 3.398, 9.53], [7.979, 1.591, 0.65], [0.499, 6.354, 2.731], [4.378, 0.072, 9.217], [6.662, 6.827, 4.631], [9.51, 5.057, 8.807], [5.896, 4.468, 7.862], [7.141, 4.702, 8.629], [8.786, 2.931, 7.939], [6.217, 5.242, 6.637], [9.693, 9.548, 1.168], [0.218, 7.416, 9.375], [8.62, 4.925, 3.987], [4.709, 6.667, 7.761], [3.577, 4.693, 9.003], [0.037, 1.296, 3.37], [5.805, 8.697, 3.211], [4.645, 9.323, 7.74], [5.591, 3.607, 1.288], [7.955, 6.964, 1.717], [0.392, 8.104, 1.101], [6.229, 3.068, 2.479], [9.192, 6.186, 9.513], [5.588, 6.47, 6.66], [6.47, 1.282, 6.753], [9.024, 0.181, 2.541], [5.499, 5.845, 0.315], [2.671, 8.463, 0.62], [4.938, 8.619, 2.186], [9.608, 7.642, 5.717], [7.991, 6.226, 0.565], [6.386, 1.562, 2.64], [6.16, 1.126, 4.159], [5.946, 7.409, 5.625], [8.452, 4.21, 8.362], [9.253, 0.232, 8.06], [5.0, 2.802, 0.212], [5.116, 4.969, 1.476], [1.32, 3.301, 9.02], [0.681, 1.018, 8.637], [2.423, 2.725, 9.7], [3.204, 1.292, 1.817], [1.189, 4.641, 8.848], [5.799, 9.473, 4.42], [4.53, 5.211, 2.702], [2.15, 1.649, 0.825], [0.775, 1.018, 0.553], [5.834, 8.837, 5.659]], "H": [[7.252, 2.305, 0.286], [0.626, 3.687, 1.807], [3.851, 0.053, 7.163], [9.702, 4.059, 6.119], [3.484, 0.7, 9.113], [3.293, 2.034, 2.623], [1.639, 0.907, 8.126], [1.502, 3.57, 3.567], [1.211, 7.246, 8.988], [2.457, 6.392, 8.633], [2.059, 9.167, 0.074], [7.011, 2.759, 5.232], [9.069, 6.717, 5.5], [1.082, 1.439, 3.102]], "O": [[2.273, 3.225, 6.527], [1.726, 5.824, 6.535], [2.939, 6.809, 4.582], [4.226, 3.508, 4.886], [3.413, 1.153, 5.534], [2.43, 9.201, 3.741], [2.349, 8.593, 6.284]], "Si": [[5.369, 2.636, 7.83], [9.671, 0.779, 5.151], [3.721, 2.623, 6.153], [8.013, 3.883, 2.679], [5.434, 7.713, 0.583], [8.227, 9.678, 9.615], [2.926, 5.741, 3.329], [8.328, 1.454, 7.01], [5.36, 4.073, 3.86], [4.968, 1.109, 1.081], [1.372, 4.384, 5.834], [1.788, 7.189, 5.681], [6.874, 8.319, 8.422], [2.187, 0.148, 5.231], [7.244, 7.655, 3.192], [9.108, 8.144, 7.683], [7.106, 5.135, 4.985], [3.202, 9.258, 2.308]]}}, "structure_relaxed_by_dft": {"cubic_cell_side_angstrom": 9.709, "positions_angstrom": {"C": [[8.861, 2.311, 2.794], [2.401, 5.379, 8.806], [8.903, 8.583, 3.332], [1.824, 6.595, 2.196], [4.83, 5.424, 8.647], [7.882, 1.303, 2.145], [4.212, 7.9, 8.123], [9.293, 7.422, 2.217], [0.259, 5.356, 3.62], [0.217, 2.475, 8.788], [6.927, 5.511, 9.7], [9.367, 2.216, 0.529], [9.292, 8.713, 4.73], [1.779, 7.619, 1.322], [5.967, 9.515, 7.004], [6.522, 1.812, 5.299], [1.547, 4.54, 3.959], [9.385, 3.208, 1.622], [3.91, 8.343, 9.52], [3.669, 3.454, 9.606], [7.972, 1.612, 0.65], [0.509, 6.384, 2.751], [4.404, 0.06, 9.234], [6.559, 6.811, 4.586], [9.519, 5.062, 8.822], [5.908, 4.484, 7.845], [7.143, 4.688, 8.632], [8.827, 2.943, 7.932], [6.22, 5.258, 6.621], [9.696, 9.556, 1.156], [0.238, 7.409, 9.373], [8.598, 4.985, 3.99], [4.714, 6.678, 7.763], [3.586, 4.714, 8.991], [0.052, 1.295, 3.355], [5.816, 8.727, 3.201], [4.633, 9.326, 7.732], [5.612, 3.613, 1.285], [7.958, 6.916, 1.74], [0.389, 8.103, 1.084], [6.245, 3.08, 2.488], [9.192, 6.188, 9.52], [5.583, 6.481, 6.649], [6.49, 1.286, 6.754], [9.04, 0.186, 2.523], [5.492, 5.817, 0.317], [2.683, 8.498, 0.645], [4.924, 8.528, 2.222], [9.509, 7.656, 5.708], [7.999, 6.188, 0.579], [6.404, 1.564, 2.637], [6.193, 1.136, 4.15], [5.898, 7.416, 5.601], [8.462, 4.212, 8.362], [9.29, 0.244, 8.065], [5.033, 2.813, 0.154], [5.084, 4.953, 1.485], [1.34, 3.333, 9.069], [0.717, 1.039, 8.644], [2.433, 2.773, 0.062], [3.218, 1.3, 1.858], [1.205, 4.664, 8.832], [5.809, 9.485, 4.424], [4.538, 5.216, 2.741], [2.153, 1.658, 0.875], [0.785, 1.023, 0.55], [5.838, 8.854, 5.656]], "H": [[7.244, 2.337, 0.305], [0.63, 3.696, 1.801], [3.826, 0.083, 7.19], [9.683, 3.773, 6.004], [3.527, 0.725, 9.164], [3.342, 2.042, 2.662], [1.688, 0.938, 8.144], [1.53, 3.558, 3.467], [1.239, 7.209, 9.007], [2.48, 6.375, 8.422], [2.072, 9.189, 0.077], [6.992, 2.796, 5.222], [8.971, 6.73, 5.48], [1.098, 1.449, 3.079]], "O": [[2.304, 3.245, 6.539], [1.457, 5.766, 6.473], [2.924, 6.762, 4.663], [4.267, 3.456, 4.91], [3.394, 1.127, 5.561], [2.418, 9.164, 3.764], [2.268, 8.543, 6.314]], "Si": [[5.439, 2.629, 7.849], [9.694, 0.804, 5.144], [3.737, 2.596, 6.188], [8.041, 3.885, 2.712], [5.439, 7.68, 0.593], [8.233, 0.007, 9.586], [2.92, 5.752, 3.353], [8.358, 1.451, 6.998], [5.379, 4.063, 3.88], [4.977, 1.157, 1.063], [1.318, 4.286, 5.773], [1.69, 7.146, 5.675], [6.875, 8.348, 8.459], [2.186, 0.102, 5.257], [7.243, 7.637, 3.178], [9.108, 8.153, 7.698], [7.099, 5.149, 4.977], [3.209, 9.254, 2.332]]}}, "run_times": ["melt and quenches on learned NEPs in LAMMPS, and an anneal on PET-MAD-S 1.6, 6 runs (106 to 111 atoms): 7,233 to 7,722 s each on 4 vCPUs (AMD EPYC).", "r²SCAN+rVV10 relaxation in VASP, 4 runs (106 to 111 atoms): 364 to 994 s each on 16 vCPUs (AMD EPYC).", "r²SCAN response to a field in VASP, with no result, 2 runs: 56 to 3,150 s each on 16 vCPUs (AMD EPYC).", "r²SCAN+rVV10 elastic constants in VASP, 4 runs (106 to 111 atoms): 743 to 1,104 s each on 16 vCPUs (AMD EPYC).", "HSE06 levels in VASP, 3 runs (106 to 111 atoms): 83 to 393 s each on 16 vCPUs (AMD EPYC).", "r²SCAN optical spectrum in VASP, 3 runs (106 to 111 atoms): 203 to 426 s each on 16 vCPUs (AMD EPYC, Intel Xeon).", "r²SCAN response to a field in VASP (110 atoms): 2,185 s on 16 vCPUs (AMD EPYC).", "r²SCAN+rVV10 force constants in VASP (110 atoms): 564 s on 16 vCPUs (AMD EPYC)."]}